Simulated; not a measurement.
{"formula": "Rb3V2Cl9", "space_group": "P6_3/mmc", "property": "relaxed structure and formation energy", "method": {"name": "r²SCAN+U+rVV10 (U = 1 eV on V)", "program": "dft", "known_error": "On oxides and halides with a U in our tests, it missed measured formation enthalpies by 0.03 eV per atom and volumes by 2% on average. Its competing phases and elements may have used any of our builds. Put on one zero, their energies agreed within 0.13 meV per atom in nine of ten, but about one magnetic run in fifty ended in another state."}, "notes": ["A learned potential took the relaxation's first steps, and DFT finished it. No distortion of lower symmetry was looked for, except any that an order of spins or orbitals brings, so the crystal may be unstable against one.", "The hull is built from a list of measured and predicted phases of these elements, in the same method. Most of those were relaxed by a learned potential and then loosely by DFT, which in a few left the potential's cell as it was.", "The energies of the metals with a U, and of O₂, F₂ and Cl₂, each have a shift that is fitted to measured formation enthalpies.", "A label such as Rb1 counts that element's sites, in the structure's order.", "The formation energy is relative to bcc Rb, V's fitted energy and Cl₂'s fitted energy.", "Our list of phases has no other structure of this formula, so none was compared.", "In our tests on five chlorides and bromides, the gap in r²SCAN with a U was up to 1.5 eV too narrow.", "r²SCAN+U+rVV10 can choose the wrong magnetic order, or give one to a crystal that really has none."], "caution": "Some of these results are doubtful; see the notes after them.", "structure": {"cell": {"a": 6.968, "c": 17.472}, "sites": [["Rb", "2b", 0, 0, 0.25], ["Rb", "4f", "1/3", "2/3", 0.0755], ["V", "4f", "1/3", "2/3", 0.6564], ["Cl", "6h", 0.51, 0.02, 0.25], ["Cl", "12k", 0.1705, 0.341, 0.5883]], "relaxed_in": "r²SCAN+U+rVV10 (U = 1 eV on V)", "before_relaxation": {"source": "a guess, made by putting other elements into another crystal's structure, and relaxing or resizing it with learned potentials", "space_group": "P6_3/mmc", "cell": {"a": 7.159, "c": 18.031}, "sites": [["Rb", "2b", 0, 0, 0.25], ["Rb", "4f", "1/3", "2/3", 0.0679], ["V", "4f", "1/3", "2/3", 0.6602], ["Cl", "6h", 0.516, 0.032, 0.25], ["Cl", "12k", 0.1748, 0.3496, 0.5921]]}}, "values": {"formation_energy_eV_per_atom": -1.888, "energy_above_hull_meV_per_atom": 0, "band_gap_eV": 1.01, "gap_is_direct": false, "least_direct_gap_eV": 1.21, "density_g_per_cm3": 3.06, "volume_Å3_per_atom": 26.24, "magnetic_order": "ferromagnetic", "kind_of_order_is_decided_in_this_method": false, "net_moment_μB_per_formula_unit": 4.0, "dimensions_of_bonding": 3, "is_polar": false, "nearest_neighbours_Å": {"V–Cl": 2.3, "Rb–Cl": 3.47}, "neighbours": {"Rb1": "12 Cl (6 at 3.49 and 6 at 3.50 Å) [RbCl₁₂ anticuboctahedron]", "Rb2": "12 Cl (3 at 3.47, 6 at 3.49 and 3 at 3.72 Å) [RbCl₁₂ cuboctahedron]", "V": "6 Cl (3 at 2.30 and 3 at 2.50 Å) [VCl₆ octahedron, angles 82 to 96°]", "Cl1": "2 V at 2.50 Å (82° apart) and 4 Rb (2 at 3.49 and 2 at 3.72 Å)", "Cl2": "1 V at 2.30 Å and 4 Rb (1 at 3.47, 2 at 3.49 and 1 at 3.50 Å)"}, "shortest_distances_of_other_pairs_Å": {"V–V": 3.27}, "lowest_mixture_of_other_formulas": [{"formula": "Rb3VCl6", "space_group": "P2_1/c", "share_of_atoms": 0.714, "formation_energy_eV_per_atom": -2.007, "structure_is_by_analogy": true}, {"formula": "VCl3", "space_group": "P-1", "share_of_atoms": 0.286, "formation_energy_eV_per_atom": -1.498, "structure_is_from": "the Materials Project"}], "energy_above_that_mixture_meV_per_atom": -27}, "notes_on_the_results": {"notes": ["Another state ties with parallel spins, which are shown by convention.", "The lowest orders that were compared lie within 1 meV per magnetic atom of each other, so in this method the crystal would order only below about 10 K, if at all, unless other pairs of spins couple more strongly.", "Through its 6 Cl, V shares a face with 1 V. That count leaves out Rb.", "The magnetic order is undecided, since the lowest states are too close to rank with confidence.", "The gap depends on the order: in r²SCAN+U+rVV10 and on the same k-points, another state, with opposed spins and no net moment, has a gap that is 0.20 eV wider.", "Occupations of the d shells' natural orbitals, out of 1 for each spin, with U = 1 eV on V: V, majority 0.99 × 2, 0.29 × 2, 0.15 and minority 0.23 × 2, 0.10, 0.07 × 2.", "The electrons with a U may settle in several states, and this is the lowest that a search found in this cell.", "The band gap is indirect, from M to Γ. Both edges of the gap belong to the majority spin. The least direct gap within one spin lies at a point near k = (0.29, 0, 0). Here k is in the reciprocal axes of the conventional cell."]}, "run_times": {"relaxation_and_ground_state": ["The learned potential PET-OMat, first guess at the structure, which DFT may not use (28 atoms): 8 s on 4 vCPUs (AMD EPYC).", "r²SCAN+U+rVV10 single point, 16 runs (spin-polarised): from 8 s (28 atoms, 32 k-points, light settings) to 77 s (28 atoms, 108 k-points) on 16 vCPUs, summing to 7.9 min.", "r²SCAN+U+rVV10 single point, 2 runs (28 atoms, 18 k-points, spin-polarised, light settings): 47 to 48 s each on 4 vCPUs (Intel Xeon).", "r²SCAN+U+rVV10 search for the lowest filling of the orbitals, 2 runs (28 atoms, spin-polarised, light settings): 55 s (9 k-points) and 1.7 min (4 k-points) on 4 vCPUs.", "r²SCAN+U+rVV10 relaxation (28 atoms, 32 k-points, spin-polarised, 6 steps): 28 s on 16 vCPUs (Intel Xeon).", "r²SCAN+U+rVV10 single point (28 atoms, 32 k-points, light settings): 2.1 min on 4 vCPUs (AMD EPYC).", "r²SCAN+U+rVV10 single point with band energies, 2 runs (28 atoms, 108 k-points, spin-polarised): 54 s (bands at 18 k-points) and 77 s (bands at 26 k-points) on 16 vCPUs (Intel Xeon).", "Together these used 3.2 vCPU-hours."]}}